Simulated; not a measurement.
{"formula": "La3ZnAlS7", "space_group": "P6_3", "property": "dielectric response", "method": {"name": "r²SCAN perturbation theory, at 0 K", "program": "dft", "known_error": "In our tests against measurements, in r²SCAN, electronic permittivities of main-group and closed-shell compounds were typically 4% too high (65 crystals), and static ones under 20 were 4% off (85, mostly measured at room temperature)."}, "notes": ["The indices and the reflectance, at normal incidence, hold well below the gap and above the vibrations, and the polarisability is by Clausius and Mossotti's relation. A single permittivity is a mean over directions, and the single index and the reflectance follow from the mean electronic permittivity. The principal indices are listed lowest first, and the birefringence is their spread.", "Tensors have x along a and y in the plane of a and b, and a Born tensor is that of the atom at its site's listed position, with a row for each direction of the field. An element's sites are numbered in the structure's order.", "The listed frequencies are harmonic, at Γ and transverse, with each degenerate set given once. Stability away from Γ wasn't calculated.", "The static permittivity is for a cell that keeps its shape, so it leaves out any part from a piezoelectric strain.", "The remaining notes are on the crystal's structure and ground state.", "A crystal with this formula and space group has been made, but this one began from another, predicted structure, and needn't have the same arrangement of atoms.", "The gap in r²SCAN is typically 20 to 30% too narrow, by our tests."], "values": {"static_permittivity": 15.3, "electronic_permittivity": 6.13, "ionic_permittivity": 9.19, "refractive_index": 2.48, "principal_refractive_indices": [2.416, 2.507, 2.507], "birefringence": 0.091, "reflectance_below_the_gap": 0.18, "electronic_polarisability_Å3_per_formula_unit": 42.2, "static_permittivity_tensor": [[14.9, 0, 0], [0, 14.9, 0], [0, 0, 16.2]], "electronic_permittivity_tensor": [[6.28, 0, 0], [0, 6.28, 0], [0, 0, 5.84]], "born_charges_e": [{"site": "La", "mean": 4.2, "tensor": [[3.78, -0.14, 0.31], [-0.09, 5.02, 0.54], [0.31, 0.19, 3.8]]}, {"site": "Zn", "mean": 1.49, "tensor": [[1.76, -0.01, 0], [0.01, 1.76, 0], [0, 0, 0.94]]}, {"site": "Al", "mean": 2.58, "tensor": [[2.37, 0.08, 0], [-0.08, 2.37, 0], [0, 0, 3.01]]}, {"site": "S1", "mean": -2.38, "tensor": [[-2.22, -0.02, 0], [0.02, -2.22, 0], [0, 0, -2.71]]}, {"site": "S2", "mean": -2.37, "tensor": [[-2.8, -0.09, 0.05], [-0.17, -2.08, -0.21], [-0.01, -0.15, -2.22]]}, {"site": "S3", "mean": -2.4, "tensor": [[-2.69, 0.26, 0.26], [0.32, -2.51, -0.22], [0.36, -0.18, -1.99]]}], "infrared_active_frequencies_cm-1": [45, 59, 76, 98, 122, 133, 138, 151, 153, 168, 193, 195, 205, 213, 229, 264, 284, 327, 349, 353, 421, 466], "permittivity_that_each_adds": [0.56, 0.04, 0.04, 0.31, 0.05, 0.97, 1.2, 1.12, 1.53, 0.39, 0.11, 0.02, 0.02, 0.19, 1.8, 0.18, 0.13, 0.01, 0.01, 0.09, 0.28, 0.14], "other_optical_frequencies_cm-1": [71, 82, 85, 89, 101, 110, 111, 138, 150, 174, 181, 190, 194, 211, 220, 226, 240, 260, 280, 311, 346, 351, 437, 470], "highest_polar_longitudinal_frequency_cm-1": 486}, "structure": {"cell": {"a": 10.273, "c": 6.124}, "sites": [["La", "6c", 0.1381, 0.3753, 0], ["Zn", "2a", 0, 0, 0.0659], ["Al", "2b", "1/3", "2/3", 0.419], ["S", "2b", "1/3", "2/3", 0.7825], ["S", "6c", 0.0931, 0.2487, 0.5348], ["S", "6c", 0.1036, 0.5829, 0.2726]], "relaxed_in": "r²SCAN", "starting_structure": "a calculated one from the Alexandria database"}, "ground_state": {"method": "r²SCAN", "program": "dft", "energy_above_hull_meV_per_atom": 7, "magnetic_order": "none"}, "notes_on_the_results": {"notes": ["Of the 9.19 that the ions add to the mean permittivity, 1.80 comes from the vibration at 229 cm⁻¹ (kinetic energy 87% S), 1.53 from that at 153 cm⁻¹ (61% S and 29% La) and 1.20 from that at 138 cm⁻¹ (58% S, 19% La and 12% Al). The lowest vibration that adds 0.1 or more is at 45 cm⁻¹ (53% Zn, 34% La and 12% S), and adds 0.56. The polar vibrations' mean frequency, weighted by what each adds and taken over inverse squares, is 121 cm⁻¹.", "The lowest optical vibration's kinetic energy is 53% Zn, 34% La and 12% S, and the highest one's 63% Al and 37% S."]}, "run_times": {"this_property": ["r²SCAN DFPT Γ-point phonons, permittivity and Born charges with their ground state (24 atoms, 45 k-points, further k-points of its own for the field's response): 2.9 min on 16 vCPUs (Intel Xeon)."]}}